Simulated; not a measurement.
{"formula": "C20H14CdO10", "space_group": "P-1", "property": "Bader charges", "method": {"name": "r²SCAN+rVV10, with Bader's analysis of the density", "program": "our DFT code", "known_error": "In our tests on over 100 crystals, our DFT code's and VASP's mean charges of an element differed by 0.01 e in the median, and by about 0.3 e at most, in perchlorates, where our DFT code's match a calculation with all the electrons."}, "notes": ["Sites are numbered by element in the order of the structure's list, and are given only where an element's atoms differ by 0.05 e or more.", "A Bader charge is not an oxidation state: in a salt it's usually smaller, and in an alloy it also counts how the atoms share the space.", "Our own script averages the atoms' charges, and gives any maximum of the density on a bond between two like atoms of a non-metal or metalloid to those atoms.", "The remaining notes are on the crystal's structure and ground state.", "In a crystal of molecules, the gap in r²SCAN+rVV10 was typically 35 to 45% narrower than by G₀W₀ in our tests."], "structure": {"cell": {"a": 6.608, "b": 6.716, "c": 10.401, "alpha": 94.42, "beta": 91.72, "gamma": 111.37}, "sites": [["Cd", "1a", 0, 0, 0], ["H", "2i", 0.0933, 0.6894, 0.4571], ["H", "2i", 0.1245, 0.6702, 0.9178], ["H", "2i", 0.1296, 0.424, 0.0846], ["H", "2i", 0.1578, 0.1961, 0.3718], ["H", "2i", 0.1702, 0.687, 0.6933], ["H", "2i", 0.226, 0.7096, 0.2347], ["H", "2i", 0.4557, 0.2512, 0.2226], ["C", "2i", 0.2308, 0.1986, 0.7514], ["C", "2i", 0.2548, 0.7119, 0.4962], ["C", "2i", 0.2985, 0.7115, 0.6267], ["C", "2i", 0.322, 0.2235, 0.4082], ["C", "2i", 0.3686, 0.2255, 0.5393], ["C", "2i", 0.3879, 0.735, 0.275], ["C", "2i", 0.4216, 0.7423, 0.4105], ["C", "2i", 0.4473, 0.2404, 0.8057], ["C", "2i", 0.4897, 0.2555, 0.3257], ["C", "2i", 0.4979, 0.2542, 0.949], ["O", "2i", 0.0058, 0.3063, 0.1155], ["O", "2i", 0.064, 0.1686, 0.8087], ["O", "2i", 0.2031, 0.1942, 0.6199], ["O", "2i", 0.3141, 0.6212, 0.0096], ["O", "2i", 0.3592, 0.1407, 0.0196]], "relaxed_in": "r²SCAN+rVV10", "starting_structure": "a measured one from the Crystallography Open Database"}, "values": {"mean_charges_e": {"Cd": 1.44, "H": 0.26, "C": 0.37, "O": -1.24}, "charges_of_unlike_sites_e": {"H1": 0.08, "H2": 0.64, "H3": 0.64, "H4": 0.09, "H5": 0.09, "H6": 0.14, "H7": 0.13, "C1": 1.5, "C2": -0.04, "C3": -0.04, "C4": 0.01, "C5": 0.46, "C6": -0.02, "C7": 0.04, "C8": 0.01, "C9": -0.04, "C10": 1.79, "O1": -1.25, "O2": -1.23, "O3": -1.17, "O4": -1.28, "O5": -1.26}, "mean_basin_volumes_Å3": {"Cd": 14.6, "H": 4.8, "C": 9.2, "O": 16.2}}, "ground_state": {"method": "r²SCAN+rVV10", "program": "our DFT code", "energy_above_hull_meV_per_atom": 195, "magnetic_order": "none"}, "run_times": {"this_property": ["Our DFT code, r²SCAN+rVV10 single point with Bader charges (45 atoms, 90 k-points): 17 s on 16 vCPUs (AMD EPYC)."]}}